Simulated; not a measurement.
{"formula": "BaMgO2", "space_group": "P4/nmm", "property": "shifts of the vibrations at Γ with pressure", "method": {"name": "harmonic modes at Γ, from force constants by perturbation theory in r²SCAN, in cells with 2% less and more volume, with the shape and atoms relaxed", "program": "The DFT code, with our own scripts for the modes and their slopes", "known_error": "In our tests on 14 insulators without moments, half of 62 measured slopes, all under 10 cm⁻¹ per GPa, were met within 0.4, and nine in ten within 1.1."}, "notes": ["A Grüneisen parameter is −d ln ν/d ln V, and a slope is that times the frequency over the bulk modulus, both at zero pressure and 0 K.", "In our tests, two codes' Grüneisen parameters differed by up to 0.15 for lines above 170 cm⁻¹, and mostly by up to 0.4 for those from 90 to 150, and none under 90 was compared. For a line near 90 cm⁻¹ that pressure softens fast, they were −5.9 and −4.4.", "Polar modes are taken at their transverse frequencies.", "Wavevectors q are in the reciprocal axes of the conventional cell.", "The remaining notes are on the crystal's structure and ground state.", "The gap in r²SCAN is typically 20 to 30% too narrow, by our tests."], "caution": "Some of these results are doubtful; see the notes after them.", "structure": {"origin_choice": 2, "cell": {"a": 3.935, "c": 7.799}, "sites": [["Ba", "2c", 0.25, 0.25, 0.3227], ["Mg", "2c", 0.25, 0.25, 0.921], ["O", "2a", 0.75, 0.25, 0], ["O", "2c", 0.25, 0.25, 0.6609]], "relaxed_in": "r²SCAN", "starting_structure": "a calculated one from the Alexandria database"}, "values": {"highest_mode_slope_cm-1_per_GPa": 7.9, "highest_mode_gruneisen_parameter": 1.43, "least_gruneisen_parameter_of_modes_from_50_cm-1": 0.7, "modes": [{"frequency_cm-1": 82, "symmetry": "Eg", "allowed_in": "Raman", "gruneisen_parameter": 1.8, "slope_cm-1_per_GPa": 1.4, "kinetic_energy_and_motion": "Ba 99%"}, {"frequency_cm-1": 122, "symmetry": "Eu", "allowed_in": "infrared", "gruneisen_parameter": 2.8, "slope_cm-1_per_GPa": 3.5, "kinetic_energy_and_motion": "O 40%, Mg 31%, Ba 29%"}, {"frequency_cm-1": 132, "symmetry": "A2u", "allowed_in": "infrared", "gruneisen_parameter": 4.2, "slope_cm-1_per_GPa": 5.5, "kinetic_energy_and_motion": "O 56%, Ba 27%, Mg 17%"}, {"frequency_cm-1": 140, "symmetry": "A1g", "allowed_in": "Raman", "gruneisen_parameter": 1.9, "slope_cm-1_per_GPa": 2.7, "kinetic_energy_and_motion": "Ba 99%"}, {"frequency_cm-1": 159, "symmetry": "B1g", "allowed_in": "Raman", "gruneisen_parameter": 2.2, "slope_cm-1_per_GPa": 3.6, "kinetic_energy_and_motion": "O 100%"}, {"frequency_cm-1": 199, "symmetry": "Eg", "allowed_in": "Raman", "gruneisen_parameter": 1.74, "slope_cm-1_per_GPa": 3.5, "kinetic_energy_and_motion": "O 96%"}, {"frequency_cm-1": 217, "symmetry": "Eu", "allowed_in": "infrared", "gruneisen_parameter": 1.01, "slope_cm-1_per_GPa": 2.2, "kinetic_energy_and_motion": "O 87%"}, {"frequency_cm-1": 320, "symmetry": "A1g", "allowed_in": "Raman", "gruneisen_parameter": 0.8, "slope_cm-1_per_GPa": 2.6, "kinetic_energy_and_motion": "Mg 57%, O 43%"}, {"frequency_cm-1": 351, "symmetry": "Eg", "allowed_in": "Raman", "gruneisen_parameter": 0.73, "slope_cm-1_per_GPa": 2.6, "kinetic_energy_and_motion": "Mg 89%"}, {"frequency_cm-1": 425, "symmetry": "A2u", "allowed_in": "infrared", "gruneisen_parameter": 2.05, "slope_cm-1_per_GPa": 8.8, "kinetic_energy_and_motion": "O 57%, Mg 43%; stretches Mg–O"}, {"frequency_cm-1": 439, "symmetry": "Eu", "allowed_in": "infrared", "gruneisen_parameter": 1.94, "slope_cm-1_per_GPa": 8.6, "kinetic_energy_and_motion": "O 56%, Mg 44%; stretches Mg–O"}, {"frequency_cm-1": 478, "symmetry": "A1g", "allowed_in": "Raman", "gruneisen_parameter": 1.48, "slope_cm-1_per_GPa": 7.2, "kinetic_energy_and_motion": "O 57%, Mg 43%; stretches Mg–O"}, {"frequency_cm-1": 482, "symmetry": "A2u", "allowed_in": "infrared", "gruneisen_parameter": 0.7, "slope_cm-1_per_GPa": 3.4, "kinetic_energy_and_motion": "O 70%, Mg 28%"}, {"frequency_cm-1": 550, "symmetry": "Eg", "allowed_in": "Raman", "gruneisen_parameter": 1.43, "slope_cm-1_per_GPa": 7.9, "kinetic_energy_and_motion": "O 93%; stretches Mg–O"}], "bulk_modulus_GPa": 99, "percent_change_of_axes_for_1_percent_of_volume": {"a": 0.28, "c": 0.44}}, "ground_state": {"method": "r²SCAN", "program": "dft", "energy_above_hull_meV_per_atom": 35, "magnetic_order": "none"}, "notes_on_the_results": {"notes": ["Its harmonic spectrum, by frozen waves, has a mode of 21i cm⁻¹ at q = (1/8, 1/8, 0), so the crystal may distort at 0 K, and all of this is for the undistorted structure."]}, "run_times": {"this_property": ["r²SCAN relaxation in a fixed cell, 5 runs (8 atoms, 294 k-points): from 5 s (1 step) to 11 s (4 steps) on 4 vCPUs (AMD EPYC), summing to 42 s.", "r²SCAN DFPT Γ-point phonons with their ground state, 3 runs (8 atoms, 64 k-points): 16 to 17 s each on 4 vCPUs (AMD EPYC), summing to 50 s.", "Together these used 6.1 vCPU-minutes."]}}